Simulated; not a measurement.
{"formula": "TaVAl2", "space_group": "P4/mmm", "property": "Bader charges", "method": {"name": "r²SCAN, with Bader's analysis of the density", "program": "our DFT code", "known_error": "In our tests on over 100 crystals, our DFT code's and VASP's mean charges of an element differed by 0.01 e in the median, and by about 0.3 e at most, in perchlorates, where our DFT code's match a calculation with all the electrons."}, "notes": ["A Bader charge is not an oxidation state: in a salt it's usually smaller, and in an alloy it also counts how the atoms share the space.", "Our own script averages the atoms' charges, and gives any maximum of the density on a bond between two like atoms of a non-metal or metalloid to those atoms.", "Electrons between the atoms, as in an electride, count as an atom's unless the density has a maximum there.", "The values leave out spin–orbit coupling."], "caution": "The crystal's structure or ground state is in some doubt; see the notes after the results.", "structure": {"cell": {"a": 3.876, "c": 4.11}, "sites": [["Ta", "1a", 0, 0, 0], ["V", "1c", 0.5, 0.5, 0], ["Al", "2e", 0, 0.5, 0.5]], "relaxed_in": "r²SCAN", "starting_structure": "a calculated one from the Alexandria database"}, "values": {"mean_charges_e": {"Ta": -0.68, "V": 0.45, "Al": 0.11}, "mean_basin_volumes_Å3": {"Ta": 21.4, "V": 12.7, "Al": 13.8}}, "ground_state": {"method": "r²SCAN", "program": "our DFT code", "energy_above_hull_meV_per_atom": 59, "magnetic_order": "antiferromagnetic"}, "notes_on_the_results": {"notes": ["The remaining notes are on the crystal's structure and ground state.", "Only some starts reach its moments, and DFT often gives such a metal moments that the real one lacks, so this one's may not be real."]}, "run_times": {"this_property": ["Our DFT code, r²SCAN single point with Bader charges (8 atoms, 700 k-points, spin-polarised): 60 s on 4 vCPUs (AMD EPYC)."]}}